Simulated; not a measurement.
{"formula": "Tl2YbP4O12", "space_group": "I-4", "property": "a calculation that gave no result", "of": {"calculation": "an absorption spectrum with spin–orbit coupling", "settings": {"gap": "HSE06", "wavelength": 589, "thickness": 500}}, "method": {"name": "an absorption spectrum with spin–orbit coupling, for the crystal as relaxed in r²SCAN", "program": "dft"}, "notes": ["The remaining notes are on the crystal's structure and ground state.", "r²SCAN binds trivalent Yb too weakly, by about 0.6 eV for each Yb atom beyond its usual error, and divalent YbCl₂ by 0.4, in our tests against measurement. It also puts Yb's filled 4f levels too high, which narrows the gap of a compound of divalent Yb or closes it.", "The ground state's two gaps alone don't show whether spin–orbit coupling has inverted the bands."], "caution": "The crystal's structure or ground state is in some doubt; see the notes after the results.", "structure": {"cell": {"a": 7.545, "c": 9.939}, "sites": [["Tl", "4e", 0, 0, 0.1662], ["Yb", "2c", 0, 0.5, 0.25], ["P", "8g", 0.1577, 0.2141, 0.5295], ["O", "8g", 0.0485, 0.8112, 0.5709], ["O", "8g", 0.1216, 0.6765, 0.0514], ["O", "8g", 0.1862, 0.7399, 0.3438]], "relaxed_in": "r²SCAN", "starting_structure": "a guess, made by putting other elements into another crystal's structure, and relaxing or resizing it with learned potentials"}, "ground_state": {"method": "r²SCAN", "program": "dft", "energy_above_hull_meV_per_atom": 31, "magnetic_order": "none"}, "notes_on_the_results": {"notes": ["With spin–orbit coupling r²SCAN's bands have no gap, against 0.09 eV without it, and a metal's spectrum with the coupling hasn't been set up here.", "The remaining notes are on the crystal's structure and ground state.", "In r²SCAN, a gap as narrow as this crystal's is often half the real one, or less."]}, "run_times": {"this_calculation": ["r²SCAN single point, 2 runs (19 atoms): 24 s (45 k-points) and 44 s (5×5×5 k-mesh) on 4 vCPUs (Intel Xeon).", "r²SCAN single point (19 atoms, 300 k-points): 20 s on 16 vCPUs (Intel Xeon).", "r²SCAN+SOC single point with band energies (19 atoms, 108 k-points, with a search for the band edges over many further k-points): 69 s on 16 vCPUs (Intel Xeon).", "Together these used 28 vCPU-minutes."]}}